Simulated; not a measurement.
{"material": "amorphous Zr₈₀Hf₂₀ oxide", "nominal_atomic_percent": {"Hf": 6.67, "O": 66.67, "Zr": 26.67}, "how_its_cells_were_made": "The learned potential PET-MAD-S 1.6 cooled 6 melts of about 102 atoms (starting temperature 3300 to 4200 K) at 74 to 93 K/ps, with its pressure corrected to DFT's, to 45% of their starting temperature, and then to 300 K in a few ps. VASP, in r²SCAN+rVV10 without spin, then relaxed each glass's atoms and volume at 0 K. Springs kept the hot anions from pairing. So fast a quench leaves more disorder than a real glass has, and the composition may really crystallise or unmix.", "cell": "Number 1 of 6. One cell's values scatter about the glass's.", "atoms_in_the_cell": {"Hf": 7, "O": 68, "Zr": 27}, "structure": {"method": "A learned potential's quench, last relaxed in r²SCAN+rVV10 by our DFT code.", "cubic_cell_side_angstrom": 10.697, "positions_angstrom": {"Hf": [[10.34, 1.69, 2.21], [9.99, 1.2, 5.59], [2.52, 2.43, 8.05], [7.98, 3.91, 7.61], [8.27, 9.51, 7.81], [5.67, 7.21, 1.77], [10.23, 8.13, 5.72]], "O": [[6.45, 3.85, 4.29], [1.05, 2.26, 6.48], [0.9, 10.11, 5.97], [0.91, 4.07, 4.45], [4.62, 5.98, 6.41], [9.93, 8.04, 10.64], [8.3, 10.47, 9.55], [7.28, 5.32, 6.06], [9.27, 3.16, 6.18], [0.58, 6.62, 6.82], [6.25, 8.75, 8.33], [6.05, 0.14, 0.92], [1.5, 2.05, 1.45], [8.96, 9.19, 2.17], [3.37, 9.1, 3.61], [5.82, 8.85, 3.15], [5.53, 0.75, 9.12], [0.83, 10.4, 2.32], [3.32, 0.48, 7.36], [9.61, 5.1, 7.88], [9.3, 0.69, 7.44], [8.57, 2.91, 9.28], [8.19, 7.96, 6.02], [2.09, 4.62, 2.23], [4.21, 3.5, 8.58], [1.01, 0.3, 8.92], [3.77, 3.91, 4.27], [8.3, 7.44, 8.48], [3.05, 8.33, 6.46], [8.17, 1.7, 1.47], [10.19, 0.59, 0.42], [4.41, 8.45, 0.81], [6.8, 5.76, 0.72], [10.22, 8.78, 7.68], [3.03, 1.55, 9.8], [8.97, 1.77, 3.9], [1.65, 7.7, 8.73], [0.73, 1.38, 4.09], [1.9, 7.19, 1.91], [2.43, 6.37, 4.88], [9.17, 5.54, 10.41], [2.08, 4.47, 7.2], [6.35, 0.52, 3.91], [6.4, 2.73, 6.9], [6.8, 10.48, 6.47], [4.81, 6.17, 3.31], [0.61, 8.27, 3.97], [1.32, 5.75, 10.23], [4.27, 5.95, 0.83], [7.01, 8.44, 0.49], [7.48, 6.92, 3.01], [5.17, 2.46, 2.22], [9.16, 9.99, 5.1], [3.51, 9.3, 9.29], [3.94, 6.46, 8.99], [3.6, 3.63, 0.41], [9.91, 5.98, 4.86], [10.08, 6.55, 2.25], [3.62, 0.37, 1.17], [0.8, 2.89, 9.29], [5.81, 8.1, 5.64], [6.25, 3.32, 10.58], [6.58, 5.22, 8.49], [3.89, 2.51, 6.27], [3.29, 0.88, 4.04], [8.12, 4.15, 2.51], [1.59, 9.07, 0.28], [10.17, 3.42, 1.1]], "Zr": [[1.06, 5.98, 3.44], [6.65, 6.96, 7.27], [4.79, 1.87, 0.12], [8.06, 5.41, 4.09], [7.09, 2.3, 3.16], [4.1, 7.53, 4.71], [2.03, 9.59, 7.81], [1.81, 0.37, 0.26], [0.19, 4.54, 6.33], [8.16, 3.95, 0.43], [7.16, 9.37, 4.71], [5.01, 4.88, 9.81], [0.3, 8.48, 1.75], [1.71, 10.14, 4.13], [2.68, 6.46, 7.3], [5.16, 4.11, 5.84], [2.35, 2.57, 4.8], [2.75, 7.41, 10.59], [1.33, 3.92, 0.35], [8.52, 7.01, 1.0], [5.36, 9.48, 9.97], [4.08, 4.39, 2.31], [9.95, 1.37, 9.21], [10.27, 6.85, 8.91], [8.08, 10.34, 0.84], [4.69, 10.57, 2.78], [5.31, 1.01, 7.18]]}}, "density": {"method": "The volume that VASP's r²SCAN+rVV10 gave after the learned potential's quench.", "known_error": "It was 4% from the measured density (root mean square) in 45 oxide glasses and dense films.", "g_per_cm3": 6.51}, "thermal_conductivity": {"method": "Calculated by the harmonic theory of Allen and Feldman, in r²SCAN+rVV10 without spin, by our plane-wave PAW DFT code. That relaxed the cell's atoms again at its volume, to 0.003 eV/Å, and found its force constants by perturbation theory, at 500 eV and Γ. They were interpolated to 4×4×4 wavevectors, with the long-ranged forces of the Born charges. A mode's diffusivity sums its couplings to the others by the heat flux, and we gave that sum's delta function a Gaussian's standard deviation of 1.1 meV, which is four spacings of the lower half of the modes. The modes have Bose–Einstein statistics, and the structure is frozen at every temperature. Anharmonicity, the long free paths of sound waves, any electrons' heat and a film's interfaces are left out.", "known_error": "It usually reads low, and it failed its check on films. For about 55 bulk oxide glasses at room temperature, it gave a median 0.8 of the measured value, and 0.65 to 1.1 for eight in ten. About a quarter of those were measured as diffusivities, which we multiplied by our own heat capacities. For 19 oxide and nitride films the median was 0.8 too, but that range was 0.5 to 1.6, and it predicted the changes between one laboratory's films no better than assuming none. In–Zn and In–Ga–Zn oxides read 0.45 to 0.75, and no oxide of Hf or Zr could be checked. Other temperatures are nearly unchecked, and the cold values can be much lower still, as Si₃N₄'s was at 100 K.", "at_300_k_w_per_m_k": 1.08, "along_x_y_and_z_at_300_k_w_per_m_k": [1.09, 1.09, 1.05], "by_temperature_w_per_m_k": {"100 K": 0.509, "150 K": 0.731, "200 K": 0.89, "250 K": 1.0, "300 K": 1.08, "400 K": 1.17, "500 K": 1.23, "600 K": 1.26}}, "dielectric_response": {"method": "Perturbation theory in r²SCAN+rVV10 by our DFT code, on a shifted 2×2×2 mesh, with the ions' part from the harmonic modes at Γ. One soft mode can dominate that part in a cell.", "known_error": "These weren't themselves checked against measurements. In 356 oxide cells both constants were a median 2% above those of a method in VASP, whose static constant erred by about 25% against measured oxides. That one was 1.6 to 1.8 times too high for five of nine films with much La or Zr, and only 0.4 to 0.6 of the four highest measured constants, those of Nb₂O₅, SrTa₂O₆, LaLuO₃ and a bismuth borate.", "electronic_dielectric_constant": 4.85, "static_dielectric_constant": 23.4, "mean_born_charges_e": {"Hf": 5.12, "O": -2.6, "Zr": 5.23}}, "run_times": ["r²SCAN+rVV10 relaxation, perturbation theory with a field and Allen–Feldman sums in our DFT code (102 atoms): 675 s on 16 vCPUs (AMD EPYC)."]}